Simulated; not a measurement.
{"title": "The residual resistivity of amorphous VSi2", "composition, at.%": {"V": 33.3, "Si": 66.7}, "the perfect crystal": "VSi2 (C40), P6_222 (180)", "series": ["The residual resistivity of amorphous V–Si", "The residual resistivity of VSi2 (C40) as it loses its order", "The residual resistivity of amorphous silicides"], "method": "The Kubo–Greenwood formula, summed by our own script on the levels and velocities of plane-wave PAW DFT in VASP 6.6.1, in PBEsol, r²SCAN and LDA, all on structures that PBEsol relaxed at 400 eV on 2×2×2 k-points. Each method has one self-consistent run on each cell, on 8 other inequivalent k-points, at 400 eV, with a Gaussian smearing of 0.1 eV and the PBE PAW datasets Si and V_pv. The moments are collinear and began parallel, but were free to turn over, and no other magnetic order was tried. Each spin's resistivity is fitted alone, and the two are combined in parallel, as if no spin flipped. PBEsol comes first, since r²SCAN tends to overestimate metals' moments. Since weak moments are easily lost, each run's charge first settled without spin, and moments of 1.2 μB on each V then had 20 steps of plain mixing, before Pulay's. The atoms' relaxation lacked that care, and may have had smaller moments or none. The perfect crystal was run without spin. A periodic cell conducts perfectly by itself, so each one's conductivity, as a mean over directions, was summed with an added scattering rate η of 0.1 to 0.5 eV (a Lorentzian's half width), and fitted to 1/(ρ + aη) + cη. The result is the cells' mean ρ, and the extrapolation is our own. The atoms are at rest, so it leaves out phonons, as well as grain boundaries, surfaces, spin–orbit coupling and localisation beyond the cell.", "structures found by": "Three glasses of 141 atoms in a cube were quenched on the learned potential PET-MAD-XS, which has no spin, with every mass set to 40 u. Each random packing was held at 3200 K for 4 ps, cooled to 960 K at a fixed volume, in 20 ps, and then further at zero pressure. The learned potential PET-MAD relaxed its atoms, and PBEsol then relaxed those and its volume. That is a far faster quench than any real one, and a deposited film may be less dense, differently ordered, partly crystalline or of several phases.", "our tests": "We haven't tested the size of the glass's cell, or the speed of its quench.", "lab check": "This method missed its lab check on glasses. r²SCAN (or PBEsol, for one with moments) was off by a factor of 1.5 on average, where our limit for passing is 1.35, against the measured resistivities of 14 amorphous alloys of transition metals with Si, Al or N. It was too low for 12 of them, and sevenfold too low for the richest in Si. It also put two of Ti with Si in the wrong order, among three pairs that differ only in composition. All were of two elements, only one had N, and none had Cu, Ru, Rh, Ir, B, C, O or two transition metals.", "doubts": ["Its moments began parallel, and its electrons' spins never flip. Unaligned moments or spin–orbit coupling could raise the value. r²SCAN tends to overestimate metals' moments.", "In our lab check, glasses with 65% of Si or more came out too low, by up to sevenfold.", "Some of these results are doubtful; see the notes after them."], "results": {"PBEsol": {"the residual resistivity, in µΩ·cm": 198, "the same from each cell alone, µΩ·cm": [215, 185, 193], "the same from η of 0.2 to 0.6 eV, µΩ·cm": 196, "the same for each spin alone, along the starting moments and against them, as a mean over the cells with spin, µΩ·cm": [400, 400], "states at the Fermi level, per eV and atom": 0.6, "the perfect crystal's states there": 0.72, "energy over the perfect crystal, eV per atom": 0.384, "mean and largest size of an atom's moment, μB": [0.0, 0.03], "each cell's net moment and the sum of its atoms' moments' sizes, μB": [[0.0, 0.0], [0.0, 0.0], [0.0, 0.0]]}, "r²SCAN": {"the residual resistivity, in µΩ·cm": 221, "the same from each cell alone, µΩ·cm": [245, 204, 214], "the same from η of 0.2 to 0.6 eV, µΩ·cm": 217, "the same for each spin alone, along the starting moments and against them, as a mean over the cells with spin, µΩ·cm": [480, 410], "states at the Fermi level, per eV and atom": 0.5, "the perfect crystal's states there": 0.66, "energy over the perfect crystal, eV per atom": 0.38, "mean and largest size of an atom's moment, μB": [0.06, 0.98], "each cell's net moment and the sum of its atoms' moments' sizes, μB": [[4.3, 7.5], [5.3, 8.3], [3.8, 8.5]]}, "LDA": {"the residual resistivity, in µΩ·cm": 198, "the same from each cell alone, µΩ·cm": [215, 185, 193], "the same from η of 0.2 to 0.6 eV, µΩ·cm": 196, "the same for each spin alone, along the starting moments and against them, as a mean over the cells with spin, µΩ·cm": [400, 400], "states at the Fermi level, per eV and atom": 0.6, "the perfect crystal's states there": 0.72, "energy over the perfect crystal, eV per atom": 0.381, "mean and largest size of an atom's moment, μB": [0.0, 0.0], "each cell's net moment and the sum of its atoms' moments' sizes, μB": [[0.0, 0.0], [0.0, 0.0], [0.0, 0.0]]}}, "the methods' range, as % of their mean": 11, "each element's rough share of the states at the Fermi level within the atoms' spheres, in PBEsol, %": {"V": 87, "Si": 13}, "the relaxed cells, in PBEsol": {"density, g/cm³": 4.35, "the perfect crystal's density, g/cm³": 4.76, "swelling over the perfect crystal with as many atoms, % by volume (unsure by 0.5 points or more)": 9.3, "shortest and typical distance from an atom of the first element to the nearest of the second, Å": {"V–V": [2.4, 2.73], "V–Si": [2.28, 2.41], "Si–Si": [2.3, 2.41]}}, "the first cell": {"vectors, Å": [[12.409, 0.0, 0.0], [0.0, 12.409, 0.0], [0.0, 0.0, 12.409]], "atoms, Å": [["Si", 1.3, 2.1, 5.68], ["Si", 12.25, 8.99, 12.13], ["Si", 10.1, 4.96, 9.65], ["Si", 1.63, 1.15, 0.22], ["Si", 7.42, 2.86, 2.82], ["Si", 9.08, 10.63, 6.05], ["Si", 11.19, 12.01, 6.93], ["Si", 7.96, 10.92, 1.99], ["Si", 8.47, 0.46, 9.9], ["Si", 7.25, 6.23, 4.04], ["Si", 9.57, 8.38, 1.44], ["Si", 7.52, 2.58, 6.98], ["Si", 9.8, 4.43, 6.64], ["Si", 3.53, 8.5, 6.75], ["Si", 8.81, 10.59, 9.35], ["Si", 2.1, 4.75, 10.64], ["Si", 10.63, 8.18, 6.14], ["Si", 10.35, 2.85, 10.82], ["Si", 4.15, 1.9, 3.5], ["Si", 12.03, 5.52, 3.62], ["Si", 6.05, 2.25, 5.11], ["Si", 2.99, 4.1, 3.41], ["Si", 1.56, 6.79, 6.12], ["Si", 4.63, 11.81, 3.73], ["Si", 5.93, 7.44, 10.75], ["Si", 10.52, 1.14, 8.91], ["Si", 4.4, 6.44, 3.99], ["Si", 3.29, 7.84, 1.99], ["Si", 4.9, 5.36, 9.5], ["Si", 7.45, 6.14, 8.45], ["Si", 2.2, 11.8, 7.72], ["Si", 0.7, 3.13, 3.04], ["Si", 10.43, 11.85, 3.01], ["Si", 6.54, 4.88, 6.56], ["Si", 10.81, 2.04, 2.42], ["Si", 9.31, 6.99, 10.57], ["Si", 5.79, 11.88, 11.34], ["Si", 5.12, 11.71, 6.93], ["Si", 12.15, 5.54, 8.7], ["Si", 1.02, 0.69, 3.08], ["Si", 5.69, 10.02, 2.17], ["Si", 1.41, 9.58, 8.85], ["Si", 7.49, 4.93, 10.89], ["Si", 9.96, 0.75, 12.02], ["Si", 9.72, 5.28, 4.13], ["Si", 5.33, 5.7, 12.16], ["Si", 5.13, 8.96, 4.29], ["Si", 12.06, 3.48, 6.89], ["Si", 4.85, 2.95, 1.48], ["Si", 1.12, 10.9, 1.59], ["Si", 8.51, 8.66, 7.25], ["Si", 6.86, 0.37, 3.69], ["Si", 12.08, 2.53, 0.33], ["Si", 11.22, 8.49, 9.92], ["Si", 3.12, 3.3, 12.33], ["Si", 2.2, 4.49, 7.36], ["Si", 1.33, 10.34, 3.95], ["Si", 0.98, 3.16, 9.24], ["Si", 9.07, 3.16, 1.1], ["Si", 7.03, 9.53, 0.17], ["Si", 2.19, 1.21, 10.26], ["Si", 6.01, 6.47, 1.94], ["Si", 6.54, 1.12, 0.48], ["Si", 11.38, 0.82, 4.94], ["Si", 9.09, 1.75, 4.26], ["Si", 11.47, 6.5, 11.84], ["Si", 6.05, 7.21, 6.41], ["Si", 4.57, 3.93, 7.63], ["Si", 8.97, 3.09, 8.82], ["Si", 0.66, 11.29, 11.61], ["Si", 2.86, 2.0, 7.85], ["Si", 0.99, 9.7, 6.37], ["Si", 9.28, 9.72, 3.72], ["Si", 5.75, 3.2, 11.46], ["Si", 6.18, 1.52, 9.77], ["Si", 0.21, 8.13, 4.6], ["Si", 9.03, 9.25, 11.37], ["Si", 2.86, 11.2, 10.71], ["Si", 1.24, 4.5, 0.81], ["Si", 1.7, 6.9, 0.4], ["Si", 7.96, 0.14, 7.16], ["Si", 6.64, 10.95, 5.29], ["Si", 6.25, 9.46, 7.54], ["Si", 3.48, 0.67, 5.61], ["Si", 2.53, 6.71, 8.51], ["Si", 1.9, 6.28, 3.18], ["Si", 3.27, 8.81, 10.25], ["Si", 8.83, 5.97, 1.88], ["Si", 12.33, 11.49, 9.12], ["Si", 3.17, 0.21, 1.96], ["Si", 4.09, 10.89, 0.35], ["Si", 5.57, 9.69, 10.22], ["Si", 11.64, 6.99, 1.7], ["Si", 10.34, 10.57, 0.83], ["V", 0.12, 7.8, 7.9], ["V", 3.5, 6.66, 10.98], ["V", 1.27, 4.5, 5.11], ["V", 6.61, 3.76, 8.98], ["V", 11.28, 4.46, 1.54], ["V", 3.37, 10.16, 2.52], ["V", 4.97, 8.42, 0.38], ["V", 11.86, 0.18, 1.06], ["V", 8.07, 2.4, 11.35], ["V", 8.0, 3.88, 4.96], ["V", 9.9, 1.94, 6.68], ["V", 9.9, 6.92, 8.18], ["V", 7.69, 7.13, 12.41], ["V", 11.33, 10.39, 4.96], ["V", 0.94, 8.55, 2.27], ["V", 9.54, 4.99, 12.07], ["V", 4.16, 0.2, 9.27], ["V", 11.12, 3.34, 4.5], ["V", 10.41, 7.58, 3.75], ["V", 8.15, 11.6, 11.98], ["V", 3.94, 5.99, 6.38], ["V", 7.43, 8.67, 5.1], ["V", 3.3, 10.65, 5.48], ["V", 7.61, 8.49, 9.43], ["V", 4.06, 0.99, 12.14], ["V", 3.63, 5.39, 1.45], ["V", 8.64, 6.5, 6.05], ["V", 1.06, 12.09, 5.54], ["V", 6.83, 4.34, 0.96], ["V", 7.4, 8.37, 2.6], ["V", 12.18, 1.21, 10.68], ["V", 5.29, 1.63, 7.47], ["V", 5.56, 4.32, 3.59], ["V", 0.95, 7.2, 10.4], ["V", 2.78, 8.23, 4.46], ["V", 3.62, 3.07, 5.56], ["V", 3.92, 10.22, 8.43], ["V", 12.18, 4.36, 11.02], ["V", 11.68, 5.93, 6.09], ["V", 3.88, 3.04, 9.94], ["V", 6.58, 11.55, 9.05], ["V", 2.24, 9.27, 12.39], ["V", 10.64, 9.83, 7.96], ["V", 0.44, 1.19, 7.89], ["V", 10.77, 10.94, 10.92], ["V", 8.58, 0.85, 1.88], ["V", 4.87, 7.63, 8.57]]}, "notes_on_the_results": {"doubts": ["A relaxation stopped early, with forces of up to 0.09 eV/Å and pressures of up to 0.2 GPa."]}, "run_times": ["melting and quenching, on the learned potential PET-MAD-XS, 3 runs (141 atoms): 851 to 1,058 s each on 4 vCPUs (Intel Xeon).", "relaxations with the learned potential PET-MAD, and not DFT, 4 runs (141 to 189 atoms): 39 to 79 s each on 4 vCPUs (AMD EPYC, Intel Xeon).", "PBEsol test for moments, in VASP, 4 runs (141 to 189 atoms): 639 to 1,080 s each on 32 vCPUs (AMD EPYC, Intel Xeon).", "PBEsol relaxation, in VASP, 7 runs (141 to 189 atoms): 495 to 2,349 s each on 32 vCPUs (AMD EPYC, Intel Xeon).", "r²SCAN single point with optical matrix elements, in VASP, 6 runs (141 to 189 atoms): 1,369 to 5,835 s each on 32 vCPUs (AMD EPYC, Intel Xeon).", "PBEsol single point with optical matrix elements, in VASP, 6 runs (141 to 189 atoms): 1,446 to 3,193 s each on 32 vCPUs (AMD EPYC, Intel Xeon).", "LDA single point with optical matrix elements, in VASP, 6 runs (141 to 189 atoms): 812 to 2,874 s each on 32 vCPUs (AMD EPYC, Intel Xeon)."]}